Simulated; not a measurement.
{"formula": "Ac2SnCl2", "space_group": "P-3m1", "property": "spin–orbit splittings at the band edges", "method": {"name": "r²SCAN with spin–orbit coupling", "program": "dft", "known_error": "In our tests on 11 semiconductors with no atom heavier than tellurium, r²SCAN's split-off energies were typically 5% under the measured ones (in Carrier and Wei, arXiv:cond-mat/0403409), while its gaps are usually too narrow, and its spin splittings have had only one test against measurement (Sakano et al., arXiv:1205.3005)."}, "notes": ["The bands, and so the gap, were made self-consistent with spin–orbit coupling, with no atom moved.", "The crystal has an inversion, which with time reversal keeps every level twofold, so no band's spins are split."], "caution": "The crystal's structure or ground state is in some doubt; see the notes after the results.", "structure": {"cell": {"a": 4.877, "c": 8.165}, "sites": [["Ac", "2d", "1/3", "2/3", 0.223], ["Sn", "1a", 0, 0, 0], ["Cl", "2d", "1/3", "2/3", 0.6139]], "relaxed_in": "r²SCAN+rVV10", "starting_structure": "a calculated one from the Alexandria database"}, "values": {"r²SCAN_gap_without_the_coupling_eV": 0.75, "r²SCAN_gap_with_the_coupling_eV": 0.66, "valence_top_at": "A", "conduction_bottom_at": "M", "valence_spin_splitting_meV": 0, "valence_spin_splitting_coefficient_α_eV_Å": 0, "conduction_spin_splitting_meV": 0, "conduction_spin_splitting_coefficient_α_eV_Å": 0}, "ground_state": {"method": "r²SCAN+rVV10", "program": "dft", "energy_above_hull_meV_per_atom": 12, "magnetic_order": "none"}, "notes_on_the_results": {"notes": ["Without the coupling, neither edge is a threefold level that lies clear of the other bands, so no split-off energy is given.", "The remaining notes are on the crystal's structure and ground state.", "At its size, the gap in r²SCAN+rVV10 is typically 20 to 40% too narrow, by our tests, and can be under half the real one."]}, "run_times": {"this_property": ["r²SCAN single point, 2 runs (5 atoms): 9 s (75 k-points) and 21 s (288 k-points) on 4 vCPUs (Intel Xeon).", "r²SCAN single point with band energies, 2 runs (5 atoms, 196 k-points): 9 s (bands at 38 k-points) and 13 s (bands at 126 k-points) on 4 vCPUs.", "r²SCAN+SOC single point with band energies (5 atoms, 144 k-points, with a search for the band edges over many further k-points): 77 s on 16 vCPUs (Intel Xeon).", "Together these used 24 vCPU-minutes."]}}